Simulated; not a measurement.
{"formula": "Na5Hf2F13", "space_group": "C2/m", "property": "point defect", "of": {"defect": "F vacancy", "site": ["F", "8j", 0.1337, 0.2741, 0.9303]}, "method": {"name": "r²SCAN supercell at one k-point, searched from several starting structures in PBEsol, corrected for its size, and set against HSE06's band edges", "program": "VASP 6.6.1, with our DFT code for the band edges and the permittivity, and pydefect 0.10.1 for the correction", "known_error": "Seven anion vacancies' levels were 0.6 eV from measured ones on average; formation energies were 0.5 eV off for Schottky and Frenkel pairs, nearly all in halides, and a like calculation of neutral oxygen vacancies was 0.8 eV off."}, "notes": ["The remaining notes are on the crystal's structure and ground state.", "The gap of a halide in r²SCAN is typically 25 to 35% too narrow, by our tests."], "caution": "Some of these results are doubtful; see the notes after them.", "structure": {"cell": {"a": 11.526, "b": 5.476, "c": 8.376, "beta": 97.25}, "sites": [["Na", "2a", 0, 0, 0], ["Na", "4i", 0.164, 0, 0.4278], ["Na", "4i", 0.2777, 0, 0.8456], ["Hf", "4i", 0.4268, 0, 0.2558], ["F", "2d", 0, 0.5, 0.5], ["F", "8j", 0.0619, 0.2618, 0.2498], ["F", "8j", 0.1337, 0.2741, 0.9303], ["F", "8j", 0.1814, 0.2624, 0.6429]], "relaxed_in": "r²SCAN", "starting_structure": "a measured one from the Crystallography Open Database"}, "values": {"host_band_gap_eV": 9.02, "stable_charges": [1, 0, -1], "further_charges_may_be_stable": true, "transition_levels": [{"charges": "+1/0", "above_valence_band_eV": 7.35, "below_conduction_band_eV": 1.68}, {"charges": "0/-1", "above_valence_band_eV": 8.39, "below_conduction_band_eV": 0.63}], "formation_energy_with_fermi_level_at_valence_band_top_eV": {"+1": -6.08, "0": 1.27, "-1": 9.66}, "formation_energy_with_fermi_level_in_mid_gap_eV": -1.57, "growth_for_these_energies": {"favours_the_defect": "most", "chemical_potentials_from_elements_at_0_K_eV": {"F": -5.32}, "in_equilibrium_with": ["elemental Hf", "solid NaF from the Materials Project"]}, "opposite_growth": {"chemical_potentials_from_elements_at_0_K_eV": {"F": -1.09}, "in_equilibrium_with": ["F₂ gas at 1000 K and 1 bar"], "adds_to_formation_energy_eV": 4.23}, "unpaired_electrons": {"+1": 0, "0": 1, "-1": 0}, "capture_of_a_carrier": {"charge_before": 0, "captures": "hole", "zero_phonon_line_eV": 7.35, "relaxation_energy_eV": 2.16, "mean_phonon_energy_meV": 39, "huang_rhys_factor": 54.8, "classical_barrier_to_nonradiative_capture_eV": 3.12, "emission_peak_if_radiative_eV": 5.19, "emission_width_at_300_K_eV": 0.86}}, "ground_state": {"method": "r²SCAN", "program": "our DFT code", "energy_above_hull_meV_per_atom": 0, "magnetic_order": "none"}, "notes_on_the_results": {"notes": ["Charges from +1 to −1 were calculated, in a supercell of 60 atoms whose images lie 9.9 Å apart. There, at one mean-value k-point, away from Γ, VASP relaxed eight defect structures with PBEsol, and then, with r²SCAN, the best at each charge that the defect held. A relaxation stops, often at its first step in the second functional, once it is predicted to gain under 4 meV more in the first or 8 meV in the second, and that gain is counted. One that runs out of steps may have up to 50 meV left. The size correction (after Kumagai and Oba) uses a static permittivity of 5.8 to 6.8 by axis. Of three sites it is on the one that is lowest at a charge of +1, by 0.13 and 0.45 eV in PBEsol. Its other charges were started only there, and on another site its levels may differ. Of the four sites that F has, only three were calculated.", "Aligned by the mean electrostatic potential, HSE06's valence-band top lies 1.06 eV below r²SCAN's, and its conduction-band bottom 0.36 eV above r²SCAN's, whose gap is 7.60 eV with the supercell's settings. These values leave out spin–orbit coupling, which hardly changes the ground state's gap. Unless it is said below, a deep level stays put while those edges move, so its depth changes by that edge's shift.", "At a charge of +1, its nearest Hf (at first 2.04 Å away) moves about 0.15 Å outwards, its 3 nearest Na (at first 2.28 to 2.41 Å away) move about 0.2 Å outwards, and its nearest F (at first 2.47 Å away) moves about 0.65 Å inwards. At a charge of 0, with one unpaired electron and 79% of the atoms' spin on one Hf, its nearest Hf (at first 2.04 Å away) moves by under 0.05 Å on average, its 3 nearest Na (at first 2.28 to 2.41 Å away) move about 0.05 Å outwards, and its nearest F (at first 2.47 Å away) moves about 0.05 Å inwards. At a charge of −1, its nearest Hf (at first 2.04 Å away) moves by under 0.05 Å on average, its 3 nearest Na (at first 2.28 to 2.41 Å away) move about 0.1 Å inwards, and its nearest F (at first 2.47 Å away) moves about 0.2 Å outwards.", "At a charge of 0 the defect can capture a hole from the valence-band top, which frees 7.35 eV. The atoms then move, by 4.7 amu^½ Å in mass-weighted distance, and give 2.16 eV to phonons, so the emission peaks at 5.19 eV. Of that relaxation, 0.70 eV is the correction for the cell's size, mostly for the ions' polarisation beyond it. The motion and its forces are only those within the cell. By the forces that set off that motion, the phonons' mean energy is 39 meV, and so the Huang–Rhys factor is 55. That makes the band 0.69 eV wide at half its height in the cold, and 0.86 eV at 300 K. The two states' parabolas cross 3.1 eV up, which is the classical barrier to capture without light. Any error in HSE06's gap passes into these energies. Stiff modes rule the phonons' mean energy, so the Huang–Rhys factor is a lower bound. The hole is taken from its band's edge, though by this method it first traps itself in this crystal, by 1.98 eV, which would lower the zero-phonon line by as much. In our tests in GaN, this method's emission peaks were 0.15 to 0.9 eV too low.", "A separate search, for the crystal's doping limits, found this defect lower, with a formation energy at the valence-band top of 9.33 eV at a charge of −1, though perhaps on another site. So a stable charge or a level may be missing or wrong here.", "F₂ is taken as no richer than at 1000 K and 1 bar, and all else is at 0 K. With the Fermi level less than 6.08 eV above the valence-band top its energy is below zero, so it would form until it had pushed the Fermi level back.", "By this method, the last electron at a charge of −1 is bound hardly more deeply, if at all, than one that traps itself in the perfect crystal, which gains 1.27 eV with its self-interaction avoided. So it may belong or pass to the host, and that charge may not be stable. HSE06 often makes so wide a gap too narrow, by a few tenths of an eV or, in the widest, by over 2 eV, so levels may lie further from one edge or both than is given, and one just inside the true gap may be missed. The edges' error also passes into the formation energies of charged states, and of those with a shallow or localised carrier."]}, "run_times": {"this_property": ["Our DFT code, r²SCAN single point (20 atoms, 36 k-points): 10 s on 4 vCPUs (Intel Xeon).", "Our DFT code, HSE06 single point with band energies (20 atoms, 30 k-points, bands at 2 k-points): 86 s on 16 vCPUs (Intel Xeon).", "Our DFT code, r²SCAN single point with band energies (20 atoms, 72 k-points, bands at 4 k-points): 13 s on 4 vCPUs (Intel Xeon).", "Our DFT code, r²SCAN DFPT Γ-point phonons, permittivity and Born charges with their ground state (20 atoms, 36 k-points, further k-points of its own for the field's response): 45 s on 16 vCPUs (Intel Xeon).", "pydefect, finite-size charge corrections, 9 runs: 1 to 3 s each on 4 vCPUs (AMD EPYC), summing to 20 s.", "Its runs, timed or not, include those on the perfect crystal, and any on an element, but not those behind its hull of competing phases."]}}